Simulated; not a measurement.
{"formula": "Na2Be4(B2O5)(BO3)2", "space_group": "P1", "property": "a calculation that gave no result", "of": "the gap in a hybrid made for molecules, with unscreened exchange at long range", "method": {"name": "a long-range corrected hybrid, starting from the crystal as relaxed in r²SCAN", "program": "The DFT code and perhaps", "settings": {"hybrid": "CAM-B3LYP"}, "in_general": "CAM-B3LYP (Yanai et al., 2004) and LC-ωPBE (Vydrov and Scuseria, 2006) lack a crystal's screening. Spin–orbit coupling and zero-point motion are left out. Allowing for those, in our tests CAM-B3LYP's gaps were 1 to 3 eV too wide in semiconductors and main-group oxides, and LC-ωPBE's 4 to 5, reaching 5 and 7 with partly filled d shells. CAM-B3LYP was within about 1 eV in alkali halides and alkaline-earth fluorides. The DFT code gives the levels and the moments. Our own scripts find the band edges, taking levels between the k-mesh's points from a like hybrid of shorter range."}, "notes": ["Its times may leave out other runs that it had begun."], "structure": {"cell": {"a": 8.833, "b": 12.73, "c": 15.227, "alpha": 90, "beta": 89.98, "gamma": 69.61}, "sites": [["Na", "1a", 0, 0, 0], ["Na", "1a", 0.0038, 0.5012, 0.6624], ["Na", "1a", 0.0246, 0.4315, 0.2057], ["Na", "1a", 0.0282, 0.9516, 0.5334], ["Na", "1a", 0.1128, 0.5442, 0.9013], ["Na", "1a", 0.1223, 0.9852, 0.7621], ["Na", "1a", 0.1273, 0.4668, 0.4373], ["Na", "1a", 0.1839, 0.9072, 0.2991], ["Na", "1a", 0.475, 0.0304, 0.7975], ["Na", "1a", 0.5234, 0.485, 0.9381], ["Na", "1a", 0.5262, 0.9624, 0.2608], ["Na", "1a", 0.5279, 0.4134, 0.4033], ["Na", "1a", 0.623, 0.0028, 0.0396], ["Na", "1a", 0.6254, 0.513, 0.7014], ["Na", "1a", 0.6471, 0.96, 0.5085], ["Na", "1a", 0.6575, 0.4373, 0.1597], ["Be", "1a", 0.0341, 0.7934, 0.8874], ["Be", "1a", 0.0352, 0.264, 0.0613], ["Be", "1a", 0.0439, 0.2723, 0.5518], ["Be", "1a", 0.0623, 0.7396, 0.3931], ["Be", "1a", 0.0979, 0.1872, 0.8896], ["Be", "1a", 0.1036, 0.6871, 0.0554], ["Be", "1a", 0.1071, 0.1499, 0.3971], ["Be", "1a", 0.1124, 0.6582, 0.5622], ["Be", "1a", 0.2892, 0.2979, 0.8066], ["Be", "1a", 0.3009, 0.7772, 0.6369], ["Be", "1a", 0.3088, 0.2537, 0.3092], ["Be", "1a", 0.3149, 0.7701, 0.1462], ["Be", "1a", 0.3312, 0.1813, 0.6459], ["Be", "1a", 0.3337, 0.7, 0.809], ["Be", "1a", 0.3338, 0.1772, 0.1374], ["Be", "1a", 0.3586, 0.6506, 0.3028], ["Be", "1a", 0.5326, 0.2803, 0.0627], ["Be", "1a", 0.5395, 0.7896, 0.8976], ["Be", "1a", 0.5453, 0.253, 0.5557], ["Be", "1a", 0.5504, 0.7547, 0.39], ["Be", "1a", 0.5905, 0.1911, 0.8955], ["Be", "1a", 0.6067, 0.6686, 0.0521], ["Be", "1a", 0.6109, 0.6771, 0.5612], ["Be", "1a", 0.6182, 0.1462, 0.388], ["Be", "1a", 0.7911, 0.2928, 0.8114], ["Be", "1a", 0.8071, 0.7627, 0.1475], ["Be", "1a", 0.8076, 0.7856, 0.6382], ["Be", "1a", 0.8154, 0.2526, 0.3065], ["Be", "1a", 0.8282, 0.6971, 0.8055], ["Be", "1a", 0.8342, 0.1656, 0.1389], ["Be", "1a", 0.8356, 0.189, 0.6475], ["Be", "1a", 0.8544, 0.6542, 0.3127], ["B", "1a", 0.0611, 0.2392, 0.7244], ["B", "1a", 0.072, 0.725, 0.7249], ["B", "1a", 0.0782, 0.1944, 0.2259], ["B", "1a", 0.0829, 0.708, 0.2247], ["B", "1a", 0.3025, 0.2464, 0.9748], ["B", "1a", 0.3053, 0.4828, 0.0923], ["B", "1a", 0.3118, 0.7465, 0.9765], ["B", "1a", 0.3158, 0.9854, 0.9392], ["B", "1a", 0.3174, 0.4588, 0.2605], ["B", "1a", 0.3219, 0.9711, 0.1088], ["B", "1a", 0.3299, 0.9783, 0.6079], ["B", "1a", 0.3308, 0.2029, 0.4747], ["B", "1a", 0.3339, 0.7057, 0.4753], ["B", "1a", 0.3405, 0.9572, 0.4389], ["B", "1a", 0.3455, 0.4883, 0.7642], ["B", "1a", 0.3493, 0.4576, 0.5933], ["B", "1a", 0.5644, 0.7467, 0.7248], ["B", "1a", 0.5659, 0.2298, 0.7267], ["B", "1a", 0.5738, 0.2062, 0.2244], ["B", "1a", 0.5897, 0.6927, 0.2235], ["B", "1a", 0.8002, -0.0072, 0.8502], ["B", "1a", 0.8081, 0.2376, 0.9759], ["B", "1a", 0.8166, 0.7393, 0.9756], ["B", "1a", 0.8166, 0.4719, 0.5176], ["B", "1a", 0.8185, 0.2191, 0.4749], ["B", "1a", 0.8197, 0.9869, 0.682], ["B", "1a", 0.8203, 0.4553, 0.3519], ["B", "1a", 0.8259, 0.7197, 0.4742], ["B", "1a", 0.8353, 0.9627, 0.1821], ["B", "1a", 0.8403, 0.4889, 0.8478], ["B", "1a", 0.8436, 0.4695, 0.0161], ["B", "1a", 0.8674, 0.9475, 0.3512], ["O", "1a", 0.0045, 0.7116, 0.1469], ["O", "1a", 0.011, 0.177, 0.303], ["O", "1a", 0.0153, 0.6901, 0.302], ["O", "1a", 0.1875, 0.0192, 0.4155], ["O", "1a", 0.2017, 0.5281, 0.5681], ["O", "1a", 0.207, 0.255, 0.7239], ["O", "1a", 0.2096, 0.5592, 0.0358], ["O", "1a", 0.213, 0.7469, 0.7237], ["O", "1a", 0.2126, 0.0584, 0.8824], ["O", "1a", 0.2166, 0.2213, 0.225], ["O", "1a", 0.2191, 0.2618, 0.8975], ["O", "1a", 0.228, 0.2389, 0.0522], ["O", "1a", 0.2293, 0.7243, 0.2273], ["O", "1a", 0.23, 0.7574, 0.898], ["O", "1a", 0.2309, 0.7557, 0.0544], ["O", "1a", 0.2435, 0.7237, 0.5511], ["O", "1a", 0.244, 0.2238, 0.5513], ["O", "1a", 0.2465, 0.4749, 0.1771], ["O", "1a", 0.248, 0.2093, 0.3972], ["O", "1a", 0.2501, 0.9089, 0.6314], ["O", "1a", 0.2616, 0.4275, 0.7994], ["O", "1a", 0.2597, 0.9751, 0.0235], ["O", "1a", 0.2617, 0.6945, 0.3977], ["O", "1a", 0.2875, 0.3836, 0.3155], ["O", "1a", 0.307, 0.8949, 0.1667], ["O", "1a", 0.3531, 0.0534, 0.6643], ["O", "1a", 0.3835, 0.5667, 0.8118], ["O", "1a", 0.3952, 0.0453, 0.1312], ["O", "1a", 0.3954, 0.9694, 0.5231], ["O", "1a", 0.405, 0.4671, 0.6783], ["O", "1a", 0.408, 0.5202, 0.2862], ["O", "1a", 0.4456, 0.8858, 0.3818], ["O", "1a", 0.446, 0.3808, 0.5376], ["O", "1a", 0.4556, 0.412, 0.0695], ["O", "1a", 0.4638, 0.2333, 0.9766], ["O", "1a", 0.4673, 0.9207, 0.9149], ["O", "1a", 0.4752, 0.7231, 0.9738], ["O", "1a", 0.4836, 0.7498, 0.8022], ["O", "1a", 0.4881, 0.2237, 0.8043], ["O", "1a", 0.4902, 0.7023, 0.4764], ["O", "1a", 0.4906, 0.2167, 0.1474], ["O", "1a", 0.4958, 0.1791, 0.4753], ["O", "1a", 0.4993, 0.21, 0.6498], ["O", "1a", 0.5, 0.7202, 0.6492], ["O", "1a", 0.5066, 0.1834, 0.2998], ["O", "1a", 0.511, 0.6908, 0.1463], ["O", "1a", 0.5145, 0.6911, 0.302], ["O", "1a", 0.6921, 0.5385, 0.0362], ["O", "1a", 0.6962, 0.0611, 0.9089], ["O", "1a", 0.7063, 0.2532, 0.7264], ["O", "1a", 0.7098, 0.763, 0.7237], ["O", "1a", 0.7215, 0.2191, 0.2247], ["O", "1a", 0.719, 0.2582, 0.9005], ["O", "1a", 0.7242, 0.0171, 0.3835], ["O", "1a", 0.7269, 0.5504, 0.5747], ["O", "1a", 0.7318, 0.2397, 0.0546], ["O", "1a", 0.7349, 0.7502, 0.5494], ["O", "1a", 0.7359, 0.2242, 0.3968], ["O", "1a", 0.7365, 0.7452, 0.8977], ["O", "1a", 0.74, 0.222, 0.5525], ["O", "1a", 0.7407, 0.734, 0.0529], ["O", "1a", 0.743, 0.6965, 0.2239], ["O", "1a", 0.7449, -0.005, 0.7641], ["O", "1a", 0.7471, 0.7245, 0.3962], ["O", "1a", 0.7488, 0.8952, 0.164], ["O", "1a", 0.7517, 0.4604, 0.4355], ["O", "1a", 0.7586, 0.423, 0.8192], ["O", "1a", 0.7984, 0.3814, 0.2931], ["O", "1a", 0.8108, 0.9083, 0.6243], ["O", "1a", 0.8478, 0.039, 0.1225], ["O", "1a", 0.8659, 0.5661, 0.7936], ["O", "1a", 0.8998, 0.0571, 0.6614], ["O", "1a", 0.9064, 0.4774, 0.9326], ["O", "1a", 0.9051, 0.523, 0.3309], ["O", "1a", 0.9106, 0.9553, 0.2635], ["O", "1a", 0.9318, 0.3926, 0.075], ["O", "1a", 0.9519, 0.9243, 0.8726], ["O", "1a", 0.9696, 0.404, 0.5377], ["O", "1a", 0.9725, 0.7395, 0.9744], ["O", "1a", 0.9726, 0.2123, 0.9746], ["O", "1a", 0.9776, 0.2083, 0.4747], ["O", "1a", 0.9795, 0.8718, 0.4022], ["O", "1a", 0.9842, 0.2376, 0.6468], ["O", "1a", 0.9893, 0.2248, 0.8015], ["O", "1a", 0.9919, 0.685, 0.4757], ["O", "1a", 0.9972, 0.724, 0.8036], ["O", "1a", 1.0019, 0.7033, 0.6499], ["O", "1a", 1.003, 0.1926, 0.1473]], "relaxed_in": "r²SCAN", "starting_structure": "a measured one from the Crystallography Open Database"}, "notes_on_the_results": {"notes": ["The run of CAM-B3LYP didn't finish."]}, "run_times": {"this_calculation": ["CAM-B3LYP single point (168 atoms, 4 k-points): 23 min on 32 vCPUs (AMD EPYC).", "The DFT code, double-range-separated hybrid single point with band energies, unfinished (168 atoms, 4 k-points, bands at 1 k-point): 19 h on 32 vCPUs (AMD EPYC).", "Together these used 613 vCPU-hours."]}}